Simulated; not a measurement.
{"formula": "Ti5Co4Cu", "space_group": "P4/mmm", "property": "magnetic ground state among collinear orders", "method": {"name": "r²SCAN", "program": "dft", "known_error": "On metals of V to Ni other than oxides and halides in our tests, it told rightly whether a magnet has a net moment or is an antiferromagnet in 82 of 96, made strong magnets' net moments 14% too large on average, and gave moments to 13 of 22 that have no magnetic order. Its competing phases and elements may have used any of our builds. Put on one zero, their energies agreed within 0.13 meV per atom in nine of ten, but about one magnetic run in fifty ended in another state."}, "notes": ["The moments are spins alone, and a site's is that within a sphere whose radius is about 0.4 of its atom's shortest bond.", "A label such as Ti1 counts that element's sites, in the structure's order.", "The polarisation is averaged over about 0.1 eV.", "Moments that are too large can reverse the polarisation's sign, as they do in iron.", "r²SCAN puts the magnetic metals Cr, Fe and Co too low in energy beside many of their compounds, so one that has been made can seem unstable, most of all where that element is among its competing phases.", "In our tests r²SCAN made most magnetic metals' net moments too large, a few by over half. A weak moment can be several times too large, and even a large one may not be real."], "caution": "Some of these results are doubtful; see the notes after them.", "structure": {"cell": {"a": 2.999, "c": 15.065}, "sites": [["Ti", "1a", 0, 0, 0], ["Ti", "2g", 0, 0, 0.1979], ["Ti", "2g", 0, 0, 0.3956], ["Co", "2h", 0.5, 0.5, 0.0987], ["Co", "2h", 0.5, 0.5, 0.2972], ["Cu", "1d", 0.5, 0.5, 0.5]], "relaxed_in": "r²SCAN", "starting_structure": "a calculated one from the Alexandria database"}, "values": {"magnetic_order": "ferromagnetic", "kind_of_order_is_decided_in_this_method": true, "net_moment_μB_per_formula_unit": 2.6, "magnetisation_T": 0.22, "site_moments_μB": {"Ti1": -0.28, "Ti2": -0.3, "Ti3": -0.45, "Co1": 1.41, "Co2": 1.46, "Cu": -0.1}, "spin_polarisation_at_fermi_level_percent": 42, "list_of_orders": [{"order": "parallel spins", "energy_meV_per_magnetic_atom": 0}, {"order": "spins opposed in none of the Co1–Co1 pairs at 2.97 Å, none of the Co1–Co2 pairs at 2.99 Å, none of the Co1–Co1 pairs at 3.00 Å and all of the Co2–Co2 pairs at 6.09 Å", "energy_meV_per_magnetic_atom": 10.8}, {"order": "spins opposed in all of the Co1–Co1 pairs at 2.97 Å, none of the Co1–Co2 pairs at 2.99 Å, none of the Co1–Co1 pairs at 3.00 Å and none of the Co2–Co2 pairs at 6.09 Å", "energy_meV_per_magnetic_atom": 19.9}]}, "ground_state": {"method": "r²SCAN", "program": "dft", "energy_above_hull_meV_per_atom": 22}, "notes_on_the_results": {"notes": ["By their coarse meshes of k-points, the list's energies can be several meV off.", "The opposed moments on Ti are too small to count in the order's name, and over 0.5 μB they would make it ferrimagnetic.", "This is the lowest state found from 27 collinear starts. The list's distances and energies, per Co, are from rougher runs with fewer k-points, on the structure relaxed from parallel spins. With the two compared states relaxed and with the full k-points, the best other state lies 10.3 meV per Co higher. The list leaves out further states, from +39 up."]}}